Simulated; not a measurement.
{"material": "I4/mcm Co₂B(101) on P4/mmm MnAl(001)", "family": "joints between two conductors", "design": {"substrate": "MnAl", "film": "Co2B", "fit": 1}, "method": "One abrupt interface between two stoichiometric slabs in vacuum, at 0 K, with the film strained to the substrate. Indices are on the axes of each space group's standard setting. Each crystal was relaxed beforehand in r²SCAN+rVV10 in VASP. The learned potential PET-MAD ranked its faces and endings, and with D3 chose the arrangement, and but for magnetic metals and some other magnets set the film's thinning and inner displacements and each slab's far face, which DFT holds as they are. r²SCAN+rVV10 in our DFT code (PAW, 480 eV, dipole correction) relaxed up to 6 Å on each side of the interface, and the same atoms of each slab alone, for up to three pairs of endings. The values are those of the pair with the highest work of separation less the cost of its two cuts, which is the potential's less what the bare slabs gain in DFT.", "check_against_measurements": {"summary": "The works were compared with published values for 30 pairs. The 6 pairs of solid elements, whose values rest on estimated surface energies, were 0.27 J/m² off (root mean square), but the 24 of a metal on a carbide, nitride or boride, mostly measured as liquid drops and then raised by 28% (the median by which the solid metals' calculated surface energies exceed their liquids' measured surface tensions), were 1.3 J/m² too high on average, and their differences hardly beat predicting none (1.15 against 1.26 J/m²). The work functions of 41 faces, nearly all of elements, were 0.31 eV off, and 0.11 eV too low on average. Works between other compounds, and the distance, are unchecked. About a fifth of the library was added after this comparison: most of its magnets, ordered alloys and semimetals, every crystal of over 24 atoms, and those with Pr, Nd or a noble gas.", "properties": {"work of separation": {"bar": "missed, with an error in a change of 1.18 J/m², against a bar of 0.45 and 1.44 for predicting no change", "least_change_taken_as_resolved": "1.45 J/m²"}, "contact potential": {"bar": "missed, with an error in a change of 0.41 eV, against a bar of 0.30 and 0.82 for predicting no change", "least_change_taken_as_resolved": "0.45 eV"}}}, "warnings": ["r²SCAN often makes a magnetic metal's moments too large, as it may MnAl's.", "Only one relative direction of the two magnets' spins was tried.", "Nothing tests how far the two crystals would react in time, or whether this interface could be grown. Other faces, endings or oxygen contents can give very different values."], "substrate": {"formula": "MnAl", "space_group": "P4/mmm", "lattice_lengths_A": [2.79, 2.79, 3.52], "face": "(001)", "cells_in_the_ending": 1, "outer_planes_before_relaxing": "Mn, Al at 1.8 Å", "on_the_relaxed_bare_face": "each element's outermost atom lies at a depth of 0.0 Å for Mn and 1.8 Å for Al", "bare_work_function_eV": 3.83}, "film": {"formula": "Co2B", "space_group": "I4/mcm", "lattice_lengths_A": [4.914, 4.914, 4.244], "face": "(101)", "cells_in_the_ending": 1, "outer_planes_before_relaxing": "CoB, Co at 0.5 Å, CoB at 1.7 Å, Co at 2.1 Å", "on_the_relaxed_bare_face": "each element's outermost atom lies at a depth of 0.0 Å for Co and 0.3 Å for B", "note": "The lattice lengths are the unstrained crystal's, and the bare levels the strained film's.", "bare_work_function_eV": 4.57}, "fit": "3 cells of Co₂B(101) on 6 of MnAl(001), with [1-1-1] along [110], in 46.7 Å² and 111 atoms; the film is strained by +2.5% and −4.8% in the plane and +1.2% along its normal", "values": {"work_of_separation_J_per_m2": 4.15, "shortest_distance_across_A": 2.16, "contact_potential_eV": 0.74}, "standard_errors": {"work_of_separation_J_per_m2": 0.05, "contact_potential_eV": 0.29, "shortest_distance_across_A": 0.04}, "definitions": {"work_of_separation_J_per_m2": "The energy to part the interface into two relaxed slabs, with the film still strained.", "shortest_distance_across_A": "The shortest distance between an atom of the substrate and one of the film.", "contact_potential_eV": "The film's work function less the substrate's, on the bare faces that join.", "standard_errors": "Rough allowances for tied endings, a field in a slab, charge in r²SCAN's bands or a semimetal's gap on the k-mesh. They aren't statistical, and leave out the method's own error."}, "search": ["the learned potential PET-MAD, with D3's dispersion, relaxed 32 placings of 2 pairs of endings, and has a work of separation of 4.84 J/m² for this one", "MnAl ends, before relaxing and in one cell of its face, in Mn, Al at 1.8 Å", "Co₂B ends, before relaxing and in one cell of its face, in CoB, Co at 0.5 Å, CoB at 1.7 Å, Co at 2.1 Å", "the potential has no spin, and was given Cr in place of Mn and Ni in place of Co", "in the search, magnetic MnAl kept its bulk's structure throughout", "in the search, ferromagnetic Co₂B kept its bulk's structure throughout"], "other_endings": ["in the same DFT with MnAl ending in Al, Mn at 1.8 Å, which ranks 0.08 J/m² behind: contact potential +0.16 eV and work of separation 4.05 J/m², with a bare work function of 4.41 eV for MnAl and B–Al nearest across (its joined cell's furthest atom, of Al, moved 0.48 Å)", "another pair of endings ties with the first, in this ranking or in the potential's alone, so its values could have come first"], "bonding": "shortest distance across 2.16 Å (B–Mn, the film's atom first); contacts within 1.17 times their covalent radii and 0.7 Å of both atoms' shortest: B–Mn 10.7 per nm² at 2.16–2.40 Å, Co–Mn 32.1 per nm² at 2.25–2.73 Å", "magnetism": ["bulk MnAl is antiferromagnetic, with 3.1 µB on Mn, which came lowest from 6 collinear starts in VASP's r²SCAN before it was relaxed, by 30 meV for each magnetic atom; longer and non-collinear orders weren't tried, and the real crystal's may differ", "in our DFT code's spheres, which differ from VASP's, its magnetic atoms nearest the interface have 3.0 to 3.6 µB on Mn, against 3.8 µB on Mn at the bare face; inside the slab they have 3.1 µB on Mn", "MnAl's cells are counted as magnetic ones, and its slab's moments needn't cancel", "with spins started as in the bulk, the joined cell has 57.5 µB, and its parts 64.3"], "moments_of_the_structures_atoms_bohr_magnetons": [0.02, -3.11, -0.0, 3.09, -0.0, -3.1, 0.0, 2.98, 0.02, -3.11, -0.0, 3.07, -0.0, -3.15, -0.01, 3.37, 0.02, -3.11, -0.0, 3.1, -0.0, -3.18, 0.01, 3.12, 0.02, -3.11, -0.0, 3.07, -0.0, -3.16, -0.0, 3.57, 0.02, -3.11, -0.0, 3.09, -0.0, -3.13, -0.0, 3.17, 0.02, -3.11, -0.0, 3.08, -0.0, -3.21, -0.01, 3.43, 1.76, -0.1, 1.52, 1.25, -0.06, 1.48, 1.42, -0.06, 1.33, 1.34, -0.06, 1.41, 1.5, -0.07, 1.34, 1.35, -0.07, 1.43, 1.63, -0.1, 1.29, 1.76, -0.1, 1.53, 1.25, -0.06, 1.49, 1.42, -0.06, 1.32, 1.35, -0.06, 1.43, 1.49, -0.07, 1.34, 1.34, -0.05, 1.5, 1.52, -0.09, 1.34, 1.76, -0.1, 1.52, 1.25, -0.06, 1.49, 1.43, -0.06, 1.32, 1.32, -0.07, 1.43, 1.36, -0.05, 1.23, 1.33, -0.07, 1.34, 1.65, -0.13, 1.33], "structure": {"cell_A": [[2.79, 2.79, 0.0], [-8.371, 8.371, 0.0], [0.0, 0.0, 38.4]], "symbols": "Al Mn Al Mn Al Mn Al Mn Al Mn Al Mn Al Mn Al Mn Al Mn Al Mn Al Mn Al Mn Al Mn Al Mn Al Mn Al Mn Al Mn Al Mn Al Mn Al Mn Al Mn Al Mn Al Mn Al Mn Co B Co Co B Co Co B Co Co B Co Co B Co Co B Co Co B Co Co B Co Co B Co Co B Co Co B Co Co B Co Co B Co Co B Co Co B Co Co B Co Co B Co Co B Co Co B Co Co B Co Co B Co", "substrate_atoms": 48, "positions_from_the_learned_potential_A": [[-4.19, 6.98, 7.01], [-5.58, 5.58, 8.78], [-4.19, 6.98, 10.54], [-5.58, 5.58, 12.3], [-4.19, 6.98, 14.06], [-5.58, 5.58, 15.82], [-4.19, 6.98, 17.58], [-5.58, 5.58, 19.34], [-4.19, 9.77, 7.01], [-5.58, 8.37, 8.78], [-4.19, 9.77, 10.54], [-5.58, 8.37, 12.3], [-4.19, 9.77, 14.06], [-5.58, 8.37, 15.82], [-4.19, 9.77, 17.58], [-5.58, 8.37, 19.34], [-1.4, 4.19, 7.01], [-2.79, 2.79, 8.78], [-1.4, 4.19, 10.54], [-2.79, 2.79, 12.3], [-1.4, 4.19, 14.06], [-2.79, 2.79, 15.82], [-1.4, 4.19, 17.58], [-2.79, 2.79, 19.34], [-1.4, 6.98, 7.01], [-2.79, 5.58, 8.78], [-1.4, 6.98, 10.54], [-2.79, 5.58, 12.3], [-1.4, 6.98, 14.06], [-2.79, 5.58, 15.82], [-1.4, 6.98, 17.58], [-2.79, 5.58, 19.34], [1.4, 1.4, 7.01], [0.0, 0.0, 8.78], [1.4, 1.4, 10.54], [0.0, 0.0, 12.3], [1.4, 1.4, 14.06], [0.0, 0.0, 15.82], [1.4, 1.4, 17.58], [0.0, 0.0, 19.34], [1.4, 4.19, 7.01], [-0.0, 2.79, 8.78], [1.4, 4.19, 10.54], [-0.0, 2.79, 12.3], [1.4, 4.19, 14.06], [-0.0, 2.79, 15.82], [1.4, 4.19, 17.58], [-0.0, 2.79, 19.34], [-3.9, 4.39, 31.39], [-5.54, 5.74, 31.12], [-3.76, 6.8, 30.85], [-5.91, 7.27, 29.76], [-4.14, 8.33, 29.49], [-4.84, 5.03, 29.23], [-3.9, 6.78, 28.13], [-1.81, 6.27, 27.87], [-3.75, 9.19, 27.6], [-4.97, 5.01, 26.51], [-3.2, 6.07, 26.24], [-4.83, 7.43, 25.98], [-3.89, 9.17, 24.88], [-4.59, 5.88, 24.62], [-2.81, 6.93, 24.35], [-4.96, 7.41, 23.26], [-3.19, 8.47, 22.99], [-3.89, 5.17, 22.73], [-2.95, 6.92, 21.63], [-4.58, 8.27, 21.37], [-5.59, 6.54, 21.1], [-0.18, 2.53, 31.39], [-1.82, 3.88, 31.12], [-0.04, 4.94, 30.85], [-2.19, 5.41, 29.76], [-3.21, 3.68, 29.49], [-1.12, 3.17, 29.23], [-0.17, 4.92, 28.13], [-0.88, 1.62, 27.87], [-2.82, 4.54, 27.6], [-1.25, 3.15, 26.51], [0.52, 4.21, 26.24], [-1.11, 5.57, 25.98], [-2.96, 4.52, 24.88], [-0.87, 4.01, 24.62], [-1.88, 2.28, 24.35], [-1.24, 5.55, 23.26], [-2.26, 3.82, 22.99], [-0.17, 3.31, 22.73], [-2.02, 2.26, 21.63], [-0.86, 6.41, 21.37], [-1.87, 4.68, 21.1], [-4.83, 9.04, 31.39], [1.9, 2.02, 31.12], [-7.48, 8.66, 30.85], [1.53, 3.55, 29.76], [0.51, 1.82, 29.49], [-5.77, 9.68, 29.23], [-7.62, 8.64, 28.13], [-5.53, 8.13, 27.87], [0.9, 2.68, 27.6], [-5.9, 9.67, 26.51], [-6.92, 7.93, 26.24], [-0.18, 0.92, 25.98], [0.76, 2.66, 24.88], [-5.52, 10.53, 24.62], [-6.53, 8.79, 24.35], [-0.31, 0.9, 23.26], [1.46, 1.96, 22.99], [-4.82, 9.82, 22.73], [-6.67, 8.78, 21.63], [0.07, 1.76, 21.37], [1.85, 2.82, 21.1]], "relaxed_positions_A": [[-4.19, 6.98, 7.01], [-5.58, 5.58, 8.78], [-4.19, 6.98, 10.54], [-5.58, 5.58, 12.3], [-4.19, 6.98, 14.06], [-5.6, 5.56, 15.83], [-4.24, 6.9, 17.57], [-5.72, 5.4, 19.32], [-4.19, 9.77, 7.01], [-5.58, 8.37, 8.78], [-4.19, 9.77, 10.54], [-5.58, 8.37, 12.3], [-4.19, 9.77, 14.06], [-5.58, 8.38, 15.81], [-4.17, 9.78, 17.59], [-5.5, 8.4, 19.48], [-1.4, 4.19, 7.01], [-2.79, 2.79, 8.78], [-1.4, 4.19, 10.54], [-2.79, 2.79, 12.3], [-1.4, 4.19, 14.06], [-2.79, 2.78, 15.86], [-1.4, 4.18, 17.67], [-2.82, 2.79, 19.42], [-1.4, 6.98, 7.01], [-2.79, 5.58, 8.78], [-1.4, 6.98, 10.54], [-2.79, 5.58, 12.3], [-1.4, 6.98, 14.06], [-2.8, 5.55, 15.8], [-1.45, 6.92, 17.59], [-3.06, 5.46, 19.57], [1.4, 1.4, 7.01], [0.0, 0.0, 8.78], [1.4, 1.4, 10.54], [0.0, 0.0, 12.3], [1.4, 1.4, 14.06], [0.01, 0.03, 15.85], [1.46, 1.48, 17.6], [0.19, 0.17, 19.34], [1.4, 4.19, 7.01], [0.0, 2.79, 8.78], [1.4, 4.19, 10.54], [0.0, 2.79, 12.3], [1.4, 4.19, 14.06], [0.01, 2.81, 15.81], [1.42, 4.23, 17.64], [0.09, 2.89, 19.71], [-3.51, 4.1, 31.42], [-5.14, 5.45, 31.15], [-3.36, 6.51, 30.89], [-5.51, 6.99, 29.79], [-3.74, 8.05, 29.52], [-4.44, 4.75, 29.26], [-3.5, 6.5, 28.16], [-1.41, 5.99, 27.9], [-3.35, 8.91, 27.63], [-4.57, 4.73, 26.54], [-2.8, 5.79, 26.27], [-4.43, 7.14, 26.01], [-3.47, 8.9, 24.9], [-4.15, 5.62, 24.66], [-2.39, 6.68, 24.36], [-4.51, 7.19, 23.34], [-2.77, 8.24, 22.94], [-3.45, 4.96, 22.73], [-2.47, 6.72, 21.57], [-4.02, 8.18, 21.35], [-5.02, 6.45, 21.18], [0.22, 2.24, 31.42], [-1.42, 3.59, 31.15], [0.36, 4.65, 30.89], [-1.79, 5.13, 29.79], [-2.81, 3.4, 29.52], [-0.72, 2.89, 29.26], [0.22, 4.63, 28.16], [-0.48, 1.34, 27.9], [-2.42, 4.26, 27.63], [-0.85, 2.87, 26.54], [0.92, 3.93, 26.27], [-0.71, 5.28, 26.01], [-2.55, 4.26, 24.87], [-0.48, 3.74, 24.63], [-1.53, 2.02, 24.36], [-0.86, 5.28, 23.26], [-1.89, 3.51, 22.89], [0.14, 2.99, 22.73], [-1.65, 1.89, 21.48], [-0.37, 6.19, 21.46], [-1.42, 4.43, 21.08], [-4.44, 8.75, 31.42], [2.3, 1.73, 31.15], [-7.08, 8.37, 30.89], [1.93, 3.27, 29.79], [0.91, 1.54, 29.52], [-5.37, 9.4, 29.26], [-7.22, 8.36, 28.16], [-5.13, 7.85, 27.9], [1.3, 2.4, 27.63], [-5.5, 9.38, 26.54], [-6.52, 7.65, 26.27], [0.22, 0.63, 26.01], [1.13, 2.4, 24.91], [-5.16, 10.24, 24.65], [-6.17, 8.48, 24.41], [0.07, 0.64, 23.28], [1.88, 1.65, 23.18], [-4.45, 9.53, 22.79], [-6.37, 8.49, 21.68], [0.3, 1.33, 21.32], [2.06, 2.34, 21.3]], "largest_force_eV_per_A": 0.072}, "notes_on_the_results": {"warnings": ["The MnAl that is made as a ferromagnet has extra Mn (Fang et al., Sci. Rep. 8, 2525), which this crystal lacks."]}, "run_times": ["structure search with the learned potential PET-MAD and D3 (111 atoms): 98 s on 16 vCPUs (AMD EPYC).", "r²SCAN+rVV10 relaxation of a slab in our DFT code, 6 runs (48 to 111 atoms): 58 to 2,823 s each on 16 vCPUs (AMD EPYC, Intel Xeon).", "r²SCAN+rVV10 single point of a slab in our DFT code, 2 runs (111 atoms): 427 to 457 s each on 60 vCPUs (AMD EPYC, Intel Xeon).", "r²SCAN+rVV10 single point of a slab in our DFT code, 3 runs (48 to 63 atoms): 67 to 263 s each on 16 vCPUs (AMD EPYC, Intel Xeon)."]}